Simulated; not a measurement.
{"formula": "Rb2Np3IrO12", "space_group": "P1", "property": "orbital make-up of the electronic states", "method": {"name": "r²SCAN+U (U = 1 eV on Np), with Löwdin's projections of the states", "program": "dft", "known_error": "We haven't tested it with a U on an f shell, and without a U another choice of orbitals often changes a share by 10 to 60% of itself, and typically moves a centre by 0.1 eV, or by 0.3 for an early metal's d and 0.7 for a metal's p."}, "notes": ["The DFT code projects the states on free atoms' orbitals, made orthogonal by Löwdin's method, and our own script averages over energy, so counts and shares are approximate.", "A shell's centre is the mean energy of the middle 80% of its filled states, over all its element's atoms, and its marks are the means around their 10% and 90% points. Its count includes its share of the bonds, so a formally empty shell has one too.", "What a shell has below the lowest energy that is counted, as in the 2s bands of N, O and F, is left out, so its count can be short.", "Energies are from the valence-band top, and states are counted down to −12 eV, or −17 for Rb 4p. A shell may have gaps between its marks, so its centre is a mean and needn't be a level. Weight in a distant band can pull a mark far out, and the centre too.", "The U lowers the filled states of the shell that it acts on and raises the empty ones, so these figures depend on its size.", "In reality the 5f states of Np are much changed by spin–orbit coupling and by correlation, which are left out, so their figures are only a rough guide.", "The shares of the highest filled and the lowest empty state are means over any states that are degenerate with them. Those within 0.3 eV can differ, since a flatter band nearby can outweigh that state.", "The rest of the states lies in shells that aren't named, such as most elements' outer s, or in no orbital, as between the atoms. Most metals' empty p shells aren't projected on, so their neighbours' counts and shares take in part of that weight.", "The d shell of Np is wide enough to take in part of the neighbours' states, so its weight in the filled states can be too high.", "These states are calculated without spin–orbit coupling, which would split Ir 5d and Rb 4p.", "The remaining notes are on the crystal's structure and ground state.", "The ground state's moments on neptunium are the spins alone, without the orbital moments that spin–orbit coupling brings. The real moments on neptunium, and their order, may be quite different, or they may vanish.", "The magnetic orders were compared without spin–orbit coupling, which is strong on Ir, and can change which is lowest.", "r²SCAN+U can choose the wrong magnetic order, or give one to a crystal that really has none."], "caution": "The crystal's structure or ground state is in some doubt; see the notes after the results.", "values": {"filled_shells": {"Rb 4p": {"electrons_per_atom": 6.0, "centre_eV": -10.78, "lower_mark_eV": -10.9, "upper_mark_eV": -10.7}, "Np 6d": {"electrons_per_atom": 1.6, "centre_eV": -4.64, "lower_mark_eV": -6.2, "upper_mark_eV": -2.9}, "Np 5f": {"electrons_per_atom": 3.6, "centre_eV": -2.69, "lower_mark_eV": -4.5, "upper_mark_eV": -1.3}, "Ir 5d": {"electrons_per_atom": 6.4, "centre_eV": -3.77, "lower_mark_eV": -6.7, "upper_mark_eV": -0.4}, "O 2p": {"electrons_per_atom": 4.6, "centre_eV": -3.69, "lower_mark_eV": -5.8, "upper_mark_eV": -1.9}}, "shares_within_0.3_eV_of_the_valence_band_top_percent": {"Ir 5d": 50, "O 2p": 33, "Np 5f": 12, "Np 6d": 3, "the rest": 2}, "shares_within_0.3_eV_of_the_conduction_band_bottom_percent": {"Ir 5d": 49, "O 2p": 23, "Np 5f": 23, "Np 6d": 3, "the rest": 2}, "shares_of_the_highest_filled_state_percent": {"Ir 5d": 55, "O 2p": 39, "Np 6d": 4, "the rest": 2}, "shares_of_the_lowest_empty_state_percent": {"Ir 5d": 51, "Np 5f": 25, "O 2p": 18, "Np 6d": 5, "the rest": 2}}, "structure": {"cell": {"a": 7.487, "b": 7.491, "c": 7.512, "alpha": 62.93, "beta": 63.03, "gamma": 63.28}, "sites": [["Rb", "1a", 0, 0, 0], ["Rb", "1a", 0.2835, 0.2468, 0.2708], ["Np", "1a", 0.0598, 0.6576, 0.6684], ["Np", "1a", 0.5614, 0.1594, 0.6684], ["Np", "1a", 0.5617, 0.6592, 0.169], ["Ir", "1a", 0.5593, 0.66, 0.669], ["O", "1a", 0.2196, 0.3556, 0.7327], ["O", "1a", 0.2574, 0.7162, 0.7343], ["O", "1a", 0.2588, 0.7185, 0.3255], ["O", "1a", 0.487, 0.966, 0.6219], ["O", "1a", 0.4971, 0.9951, 0.977], ["O", "1a", 0.5083, 0.5885, 0.9671], ["O", "1a", 0.6052, 0.7372, 0.3718], ["O", "1a", 0.6144, 0.3243, 0.362], ["O", "1a", 0.6258, 0.3545, 0.7208], ["O", "1a", 0.8601, 0.6024, 0.6048], ["O", "1a", 0.8627, 0.6037, 0.01], ["O", "1a", 0.901, 0.9584, 0.6078]], "relaxed_in": "r²SCAN+U (U = 1 eV on Np)", "starting_structure": "a calculated one from the Alexandria database"}, "ground_state": {"method": "r²SCAN+U", "program": "dft", "energy_above_hull_meV_per_atom": 63, "magnetic_order": "ferrimagnetic", "kind_of_order_is_decided_in_this_method": false}, "notes_on_the_results": {"notes": ["The highest energy at which Rb 4p holds most of the states is −10.70 eV, and the next band begins 3.30 eV above that.", "The remaining notes are on the crystal's structure and ground state.", "The crystal's relaxation began in space group R-3m with 18 atoms in the primitive cell, and didn't keep that symmetry.", "The magnetic order is undecided, since the lowest states are too close to rank with confidence.", "Against the structure on which the magnetic orders were first compared, the lowest one's relaxation shifts atoms by up to 0.54 Å.", "The electrons with a U may settle in several states, and this is the lowest that a search found in this cell.", "The crystal has moments on Ir, which has no U, and in our tests on such compounds so narrow a gap in r²SCAN+U was typically a seventh of HSE06's."]}, "run_times": {"this_property": ["r²SCAN+U single point with density of states (36 atoms, 108 k-points, 405-point k-mesh for the density of states, spin-polarised): 29 min on 16 vCPUs (Intel Xeon)."]}}